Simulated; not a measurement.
{"subject": "Segregation of Rh in place of Al to the Σ3 (111)[1-10] symmetric tilt boundary of RhAl (CsCl type)", "series": ["Guests in place of Al at the Σ3 (111)[1-10] symmetric tilt boundary of RhAl (CsCl type), in which the guest changes", "Rh in place of Al at the grain boundaries of RhAl (CsCl type), in which the boundary changes"], "method": "Plane-wave PAW r²SCAN, at a cutoff of 450 eV, with no spin–orbit coupling, zero-point energy or entropy. The periodic cell has 112 sites and one guest for every 0.61 nm² of the boundary, 8.4 Å from its images. Its size is fixed, and its second boundary, whose atoms are held, is 12.4 Å away. The learned potential PET-MAD proposed forms at the boundary from 24 starts. r²SCAN relaxed 2 of those forms, mostly the likeliest to be lowest. The perfect crystal, in a cell of 128 sites, was searched likewise. A guest beside a vacancy wasn't tried, and a large one may lie lower there. Relaxations ran to 0.015 eV/Å, looser than the program's default, on 6 k-points with a Gaussian smearing of 0.25 eV. Each energy is a single point on 39 k-points, at a smearing of 0.15 eV, with a search for lower electronic states, extrapolated to no smearing. In those the program solves a few k-points and interpolates to the rest, which isn't its default, and the search's trials take a coarser mesh. The other cells' meshes are about as dense. The other methods are such single points on r²SCAN's lowest structures, scaled to their own volume of RhAl: PBEsol (360 eV, lengths × 0.9977) and RPBE (360 eV, lengths × 1.0142). Neighbours are an element's atoms up to 1.25 times as far as its nearest. A Bader charge is left out where the program warned that the basins are ill-defined. A segregation energy is a form's energy less that of the guest's lowest form in the perfect crystal, so a negative one means that the boundary binds it. Whether the guest would dissolve or precipitate isn't tested.", "known_errors": "In our tests on 6 cases in conducting compounds, twice the area moved the lowest segregation energy by 0.03 eV on average (3% of the mean size, and at most 0.05 eV), and the change in the work of separation by 0.02 eV on average (2% of the mean size, and at most 0.03 eV). Harder searches on other potentials found a form over 0.05 eV lower, in the bulk or at the boundary, in 1 of 20 random cases, and on the faces in 1 of 20. The wider cells were of NiAl, RuAl and TiN, the searches were in those, ZrN and TaN, and neither had a silicide or an antisite.", "lab_check": "Too few measurements could be compared to pass or fail our segregation energies in conducting compounds. Against the only one, a loosely measured free energy in NiAl, r²SCAN bound the guest too strongly, by 438% of the measured size.", "clean_boundary": {"method": "r²SCAN", "crystal": "CsCl type", "sigma": 3, "disorientation_deg": 60.0, "energy_J_m2": 1.667, "excess_volume_A": 0.4, "work_of_separation_J_m2": 3.26, "roomiest_hole_radius_A": 2.08, "roomiest_hole_radius_in_the_bulk_A": 1.67, "repeat_in_coincidence_cells": 1, "found_by": "A search of 989 trials on interatomic potentials, ranked by the learned PET-MAD, varied the grains' slide, the boundary's number of atoms and its repeat, at the crystal's composition. r²SCAN relaxed the lowest candidates, and this is the lowest of those that ended soundly, or the simplest that ties with it."}, "in_the_perfect_crystal": [{"form": "in place of Al", "r²SCAN": {"site_without_the_guest": {"neighbours": "8 Rh at a mean 2.58 Å and 6 Al at a mean 2.98 Å", "Voronoi_volume_A3": 13.2}, "guest_to_neighbours_A": {"Rh": [2.65, 2.65, 2.65, 2.65, 2.65, 2.65, 2.65, 2.65], "Al": [2.91, 2.91, 2.91, 2.91, 2.91, 2.91]}, "guest_Voronoi_volume_A3": 13.8, "largest_move_of_the_host_A": 0.07, "guest_Bader_charge_e": -0.42, "guest_Hirshfeld_moment_muB": 0.0}, "PBEsol": {"guest_Hirshfeld_moment_muB": 0.0}, "RPBE": {"guest_Hirshfeld_moment_muB": 0.0}}], "at_the_boundary": [{"form": "in place of Al, 1.2 Å from the plane (the roomiest site)", "such_places_per_nm2": 13.02, "r²SCAN": {"site_without_the_guest": {"neighbours": "4 Al at a mean 2.75 Å and 7 Rh at a mean 2.60 Å", "Voronoi_volume_A3": 13.6}, "guest_to_neighbours_A": {"Al": [2.25], "Rh": [2.63, 2.63, 2.63, 2.65, 2.81, 2.82, 2.82]}, "guest_Voronoi_volume_A3": 14.4, "largest_move_of_the_host_A": 0.15, "guest_Hirshfeld_moment_muB": 0.0, "segregation_energy_eV": -0.5}, "PBEsol": {"guest_Hirshfeld_moment_muB": 0.0}, "RPBE": {"guest_Hirshfeld_moment_muB": 0.0}}, {"form": "in place of Al, 2.7 Å from the plane (the tightest site)", "such_places_per_nm2": 13.02, "r²SCAN": {"site_without_the_guest": {"neighbours": "8 Rh at a mean 2.61 Å and 6 Al at a mean 2.93 Å", "Voronoi_volume_A3": 13.3}, "guest_to_neighbours_A": {"Rh": [2.63, 2.63, 2.63, 2.7, 2.7, 2.7, 2.73, 2.75], "Al": [2.7, 2.7, 2.7, 3.01, 3.01, 3.01]}, "guest_Voronoi_volume_A3": 13.7, "largest_move_of_the_host_A": 0.12, "guest_Hirshfeld_moment_muB": 0.0, "segregation_energy_eV": -0.06}}], "lowest_form": {"segregation_energy_eV": {"r²SCAN": -0.5, "PBEsol": -0.4, "RPBE": -0.41}, "agreement": "The methods agree on the sign. In r²SCAN, PBEsol and RPBE the boundary binds the guest. They span 0.10 eV, or 20% of the largest."}, "cohesion": {"method": "The cell is parted at a weak cut, though not the weakest, by 13 Å of vacuum, with a dipole correction, and relaxed. The change in the work of separation is the guest's energy on the faces less that in its lowest form at the boundary (Rice and Wang's measure), so a positive one strengthens it and a negative one embrittles it. This is ideal brittle parting, with no plasticity, and it matters only as far as the guest gathers there. r²SCAN relaxed 3 of the potential's forms on the faces.", "lab_check": "Too few measurements could be compared to pass or fail our changes to cohesion in conducting compounds. r²SCAN had the right sign for 0 of 2 guests that mechanical tests find to strengthen NiAl's boundaries, or for 2 of 2 with the guest left where the cut finds it. No other compound was checked.", "doubts": ["Some of these results are doubtful; see the notes after them."], "with_the_guest_in_its_lowest_form_on_or_just_under_either_face": {"form": "in place of Al, 1.0 Å beneath the outermost plane of a face that ends in Al", "r²SCAN": {"site_without_the_guest": {"neighbours": "7 Rh at a mean 2.61 Å and 6 Al at a mean 2.96 Å", "Voronoi_volume_A3": 14.9}, "guest_off_that_site_A": 0.46, "guest_to_neighbours_A": {"Rh": [2.56, 2.56, 2.56, 2.86, 2.86, 2.86, 3.15], "Al": [2.56, 2.56, 2.56]}, "guest_Voronoi_volume_A3": 16.6, "largest_move_of_the_host_A": 0.13, "guest_Bader_charge_e": -0.89, "guest_Hirshfeld_moment_muB": 0.0, "change_in_work_function_eV": -0.36, "segregation_energy_eV": -1.11}, "PBEsol": {"guest_Hirshfeld_moment_muB": 0.0}, "RPBE": {"guest_Hirshfeld_moment_muB": 0.0}, "change_in_work_of_separation_eV_per_guest": {"r²SCAN": -0.61, "PBEsol": -0.55, "RPBE": -0.6}, "at_this_coverage": {"r²SCAN": {"J_m2": -0.16, "percent_of_the_clean_work": -4.9}}, "agreement": "The methods agree on the sign. In r²SCAN, PBEsol and RPBE it lowers the work of this parting, which may not be the easiest. They span 0.06 eV, or 10% of the largest."}, "with_the_guest_left_where_that_cut_finds_it": {"form": "in place of Al, 0.2 Å beyond the outermost plane of a face that ends in Al", "r²SCAN": {"site_without_the_guest": {"neighbours": "4 Rh at a mean 2.57 Å and 3 Al at a mean 2.86 Å"}, "guest_to_neighbours_A": {"Rh": [2.65, 2.65, 2.65, 2.71], "Al": [2.92, 2.92, 2.92]}, "largest_move_of_the_host_A": 0.05, "guest_Bader_charge_e": -0.19, "guest_Hirshfeld_moment_muB": 0.54, "change_in_work_function_eV": -0.38, "segregation_energy_eV": -0.22}, "PBEsol": {"guest_Hirshfeld_moment_muB": 0.0}, "RPBE": {"guest_Hirshfeld_moment_muB": 0.0}, "change_in_work_of_separation_eV_per_guest": {"r²SCAN": 0.28, "PBEsol": 0.45, "RPBE": 0.14}, "at_this_coverage": {"r²SCAN": {"J_m2": 0.07, "percent_of_the_clean_work": 2.2}}, "agreement": "The methods agree on the sign. In r²SCAN, PBEsol and RPBE it raises the work of this parting, which isn't the easiest. They span 0.31 eV, or 69% of the largest."}, "notes_on_the_results": {"doubts": ["So its faces are metastable, and the value of a guest that disturbs them is unsure by up to about 0.3 eV."]}}, "structure": {"about": "The lowest form at the boundary, relaxed in r²SCAN, in Å, from the guest outwards. The boundary is normal to z.", "cell": [[8.425, 0.0, 0.0], [4.212, 7.296, 0.0], [0.0, 0.0, 24.867]], "atoms": "Rh 0.00 0.00 0.00; Al 0.00 -0.01 2.25; Rh -2.15 1.24 -0.86; Rh 2.16 1.24 -0.86; Rh 0.00 -2.49 -0.86; Rh 0.00 0.00 -2.65; Rh 0.00 2.57 1.14; Rh -2.23 -1.29 1.14; Rh 2.23 -1.29 1.14; Al -2.05 -1.18 -1.55; Al 0.00 2.36 -1.55; Al 2.05 -1.19 -1.55; Rh -2.10 1.21 3.02; Rh 2.10 1.21 3.02; Rh 0.00 -2.43 3.02; Al -2.11 1.21 -3.38; Al 0.00 -2.44 -3.38; Al 2.11 1.21 -3.39; Al -2.11 3.65 -0.13; Al 2.11 3.65 -0.13; Al -4.21 0.00 -0.13; Al 0.00 2.43 3.80; Al 2.11 -1.22 3.80; Al -2.11 -1.22 3.80; Rh 0.00 0.00 4.75; Al -2.10 3.64 2.31; Al 2.10 3.64 2.31; Al -4.21 -0.01 2.31; Rh -2.11 -1.22 -4.28; Rh 0.00 2.44 -4.28; Rh 2.11 -1.22 -4.28; Rh -4.21 -2.43 -0.86; Rh -4.21 -0.02 -2.60; Rh -2.12 -3.64 -2.60; Rh 4.21 2.43 1.13; Al 0.00 0.00 -5.13; Al 4.21 2.43 -1.64; Rh -4.21 -2.44 3.06; Al -4.21 -2.43 -3.38; Al -2.11 1.21 5.56; Al 2.11 1.21 5.56; Al 0.00 -2.43 5.56; Al 4.21 2.43 3.79; Rh 2.11 3.64 4.78; Rh -2.11 3.64 4.78; Rh -4.21 0.00 4.78; Rh -2.11 1.22 -5.99; Rh 0.00 -2.44 -5.99; Rh 2.11 1.22 -5.99; Rh 4.21 2.43 -4.28; Al -4.21 0.00 -5.12; Al -2.11 -3.65 -5.12; Rh 0.00 2.42 6.45; Rh 2.10 -1.22 6.45; Rh -2.10 -1.22 6.45; Al -2.10 -1.22 -6.86; Al 0.00 2.43 -6.86; Al 2.11 -1.22 -6.86; Al 0.00 0.00 7.30; Al -4.21 -2.44 5.58; Rh 0.00 0.00 -7.67; Rh -4.21 -2.43 -5.99; Rh -6.31 -3.64 -2.60; Rh 4.21 2.43 6.45; Al 4.21 2.43 -6.86; Al 2.11 3.64 7.31; Al -2.11 3.64 7.31; Al -4.21 0.00 7.31; Rh -2.11 1.21 8.17; Rh 2.11 1.21 8.17; Rh 0.00 -2.43 8.17; Rh -2.11 -3.65 -7.67; Rh -4.21 0.00 -7.67; Al -6.31 -3.65 -5.12; Al -2.10 1.22 -8.63; Al 0.00 -2.43 -8.63; Al 2.11 1.22 -8.63; Al 0.00 2.43 9.04; Al -2.10 -1.22 9.04; Al 2.11 -1.22 9.04; Rh -4.21 -2.43 8.17; Rh -2.10 -1.22 -9.41; Rh 0.00 2.43 -9.41; Rh 2.11 -1.22 -9.41; Rh 0.00 0.00 9.85; Al -4.21 -2.43 -8.63; Al 0.00 0.00 -10.12; Al 4.21 2.43 9.04; Rh -6.32 -3.65 -7.67; Rh 4.21 2.43 -9.41; Rh -4.21 0.00 9.85; Rh 2.11 3.65 9.85; Rh -2.10 3.65 9.85; Al -4.21 0.00 -10.12; Al -2.10 -3.65 -10.12; Al -2.10 1.22 10.81; Al 2.11 1.22 10.81; Al 0.00 -2.43 10.81; Rh -2.11 1.22 -11.34; Rh 0.00 -2.43 -11.34; Rh 2.11 1.22 -11.34; Rh -2.10 -1.22 11.59; Rh 0.00 2.43 11.59; Rh 2.11 -1.22 11.59; Al -4.21 -2.43 10.81; Al 0.00 0.00 12.30; Rh -4.21 -2.43 -11.34; Al -6.32 -3.65 -10.12; Rh 4.21 2.43 11.59; Al -4.21 0.00 12.30; Al -2.10 -3.65 12.30; Al -6.32 -3.65 12.30"}, "run_times": ["relaxations with the learned potential PET-MAD, which propose the guest's sites, 3 runs (112 to 128 atoms): 72 to 108 s each on 16 vCPUs (AMD EPYC).", "r²SCAN relaxation, 11 runs (112 to 128 atoms): 104 to 350 s each on 8 vCPUs (AMD EPYC, Intel Xeon).", "r²SCAN single point, with a search for lower electronic states, in the DFT code (128 atoms): 32 s on one H100.", "r²SCAN single point, with a search for lower electronic states, in the DFT code, 4 runs (112 to 128 atoms): 31 to 59 s each on one H200.", "PBEsol stresses of the perfect crystal, for its lattice, in the DFT code (2 atoms): 10 s on 16 vCPUs (AMD EPYC).", "PBEsol single point, with a search for lower electronic states, in the DFT code, 2 runs (112 to 128 atoms): 17 to 20 s each on one H200.", "PBEsol single point, with a search for lower electronic states, in the DFT code (128 atoms): 21 s on one H100.", "RPBE stresses of the perfect crystal, for its lattice, in the DFT code (2 atoms): 8 s on 16 vCPUs (AMD EPYC).", "RPBE single point, with a search for lower electronic states, in the DFT code (128 atoms): 19 s on one H100.", "RPBE single point, with a search for lower electronic states, in the DFT code, 2 runs (112 to 128 atoms): 17 to 30 s each on one H200.", "r²SCAN single point, with a search for lower electronic states, in the DFT code, 3 runs (112 atoms): 775 to 1,354 s each on 8 vCPUs (Intel Xeon).", "PBEsol single point, with a search for lower electronic states, in the DFT code, 4 runs (112 atoms): 294 to 548 s each on 8 vCPUs (AMD EPYC, Intel Xeon).", "RPBE single point, with a search for lower electronic states, in the DFT code, 4 runs (112 atoms): 331 to 572 s each on 8 vCPUs (AMD EPYC, Intel Xeon)."]}